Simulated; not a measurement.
{"formula": "La3Ag3In", "space_group": "C2/m", "property": "magnetic ground state among collinear orders", "method": {"name": "r²SCAN", "program": "dft", "known_error": "On metals with no moment on V to Ni or in an f shell in our tests, it told rightly whether a magnet has a net moment or is an antiferromagnet in 4 of 7, gave moments to 7 of 18 that have no magnetic order, and made weak magnets' moments several times too large. Its competing phases and elements may have used any of our builds. Put on one zero, their energies agreed within 0.13 meV per atom in nine of ten, but about one magnetic run in fifty ended in another state."}, "notes": ["The moments are spins alone, and a site's is that within a sphere whose radius is about 0.4 of its atom's shortest bond.", "A label such as La2 counts that element's sites, in the structure's order.", "The polarisation is averaged over about 0.1 eV."], "caution": "Some of these results are doubtful; see the notes after them.", "values": {"magnetic_order": "ferromagnetic", "kind_of_order_is_decided_in_this_method": true, "net_moment_μB_per_formula_unit": 0.66, "magnetisation_T": 0.039, "site_moments_μB": {"La2": 0.1, "La3": 0.09}, "spin_polarisation_at_fermi_level_percent": 5, "list_of_orders": [{"order": "parallel spins", "energy_meV_per_magnetic_atom": 0}, {"order": "no moments", "energy_meV_per_magnetic_atom": 16.0}]}, "structure": {"cell": {"a": 11.545, "b": 4.598, "c": 15.62, "beta": 108.25}, "sites": [["La", "4i", 0.0341, 0, 0.3864], ["La", "4i", 0.1054, 0, 0.9207], ["La", "4i", 0.246, 0, 0.2288], ["Ag", "4i", 0.3724, 0, 0.4588], ["Ag", "4i", 0.3914, 0, 0.9245], ["Ag", "4i", 0.4674, 0, 0.7685], ["In", "4i", 0.2555, 0, 0.6057]], "relaxed_in": "r²SCAN", "starting_structure": "a calculated one from the Alexandria database"}, "ground_state": {"method": "r²SCAN", "program": "dft", "energy_above_hull_meV_per_atom": 75}, "notes_on_the_results": {"notes": ["By their coarse meshes of k-points, the list's energies can be several meV off.", "DFT often gives a metal weak moments that the real one lacks, so this one's may not be real.", "This is the lowest state found from seven collinear starts. The list's distances and energies, per magnetic atom, are from rougher runs with fewer k-points, on the structure relaxed from parallel spins. With the two compared states relaxed and with the full k-points, the best other state lies 9.3 meV per magnetic atom higher. Most of the moment lies outside the spheres of the atoms that count as magnetic, so these energies aren't couplings between those atoms' spins. The atoms that count as magnetic here are 2/3 of the La."]}}